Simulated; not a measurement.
{"series": "Guests making the same hops into vacancies of amorphous MoN, in which only the guest changes", "guest": "Ta", "host": "amorphous MoN", "what": "One Ta atom on a site of Mo, hopping into a vacancy of that site's element beside it. A real glass needn't diffuse by vacancies, which can close up, above all when it's warm.", "method": "Plane-wave PAW DFT in our DFT code, in neutral cells at the host's own lattice, with a Gaussian smearing of 0.1 eV and no vibrational terms. r²SCAN relaxed the atoms to about 0.025 eV/Å, and ran climbing-image elastic bands to 0.06, at the one k-point (¼, ¼, ¼) and without the program's default test that a top has only one unstable direction. Its energies are single points with a search for lower electronic states, on a shifted 2×2×2 mesh, with a smooth cutoff centred on 510 eV, and are extrapolated to no smearing. PBEsol and RPBE have the same structures, scaled to the host's volume in that functional, with no relaxation or search of their own, so a very low barrier can come out negative. They start from r²SCAN's state, or for a foreign guest from V to Ni afresh, with a moment on it.", "search": "The learned potential PET-MAD-S 1.6 tried 24 random vacancies, each with up to three of its nearest like atoms. 24 stayed open at both ends of a hop with a barrier, and each took its easiest such hop. r²SCAN ran 12 of them for the host's own atom, and these are among those that it confirmed. So they aren't a fair sample of all its sites, and probably favour that atom over a guest. A guest starts from that atom's band. The potential also relaxed three bowed paths for it, and r²SCAN ran the lowest that went another way, if that was about as low. Other neighbours' hops, and the vacancy's way back round the guest, weren't tried.", "definitions": "The substitution energy is that of exchanging a host atom for the guest, with both elements as reservoirs. It and the binding count from any lower state to which the host relaxed once its atom was put back (host_settled_by_eV). A vacancy's formation energy is against its own element too. The binding is positive where the guest makes the vacancy cheaper to form. The barrier is the path's top over its start. The activation over the host's own atom is the guest's barrier, less that atom's on the same hop and less the binding. An element's reference is its crystal, relaxed in each functional: body-centred cubic Ta; body-centred cubic Mo. A rate is (kT/h) exp(−barrier/kT), with that prefactor assumed, for a guest that is already at the start. It ignores the hop back, and so is no rate of diffusion. Neighbours lie within 0.45 Å of the sum of the two covalent radii. Charges and volumes are Bader's, and are null where the program warned of unstable basins at or beside the guest, and for Be, whose charges proved erratic. Moments are Hirshfeld's, and in a host that is otherwise no magnet a small one on the cell alone may be an artefact. atoms_near lists those within 3.6 Å of the guest, by their x, y and z from it in Å. band is at the one k-point, and gives each image's distance of the guest from its start in Å, and its energy in eV. Of the other bands, an unfinished one was usually stopped as too high, so its top is no saddle, and one to no well ends under 0.05 eV below its top. band's_warnings are the program's own codes. estimated_change_at_a_relaxed_volume_eV comes from the pressures and the bulk modulus, and isn't included in any value.", "lab_check": "This sort of host hasn't been checked. In metallic glasses, changes between guests in the main method's mean activation over the host's own atom missed those in measured activation energies of diffusion by 105% of their size.", "known_errors": "Sites differ, and one guest's barriers in one host scatter by a median 60% of their mean. A missed path leaves a barrier too high. Twice as many bowed paths from another seed moved 48 barriers by a mean of 0.000 eV (0.0% of their mean size). Going from the one k-point to the mesh moved 1309 barriers of voids and vacancies by a mean of 0.05 eV (5% of their mean size), and a 3×3×3 mesh then moved 16 voids' barriers by a mean of 0.02 eV (1% of their mean size). VASP's r²SCAN, on the same structures, differed from 23 barriers by a mean of 0.005 eV (0.5% of their mean size). The test of a top's order left 13 voids' barriers unchanged, 12 of them in metallic glasses. Three more, in trial cells of nitrides, gave no comparison, as the repeat found a lower start. No larger cell was tried.", "the_host": {"cells": "3 periodic cells with no surface, chosen from four or five for a low energy and no strong Bragg peak, though so small a cell can be partly ordered or demixed. Learned potentials quenched them from the melt (NEP89, under 1 GPa, at about 400 K/ps; PET-MAD-S 1.6 at about 200 K/ps), with springs to keep hot anions from pairing. The learned PET-MAD-S 1.6 annealed each briefly and kept whichever of 430 or more local disturbances, swaps of unlike atoms among them, lowered it, and r²SCAN relaxed it to about zero stress. Such a glass can still settle further, and a deposited film can be more porous, less pure or crystalline.", "atoms_in_a_cell": {"Mo": 56, "N": 56}, "in_r²SCAN_without_spin": {"density_g_cm3": 7.95, "one_cell's_rough_bulk_modulus_GPa": 240, "states_at_the_Fermi_level_per_eV_and_atom": 0.39, "mean_Bader_charges_e": {"Mo": 1.4, "N": -1.4}}}, "over_the_hops": {"on_Mo_sites": {"substitution_energy_eV": {"count": 4, "mean": {"r²SCAN": -1.18, "PBEsol": -1.05, "RPBE": -1.05}, "r²SCAN's_range": [-1.32, -1.09], "r²SCAN's_standard_error": 0.05, "methods'_agreement_beyond_0.05_eV": {"on_each_member's_sign": {"agree": 4, "disagree": 0}, "on_each_pair's_order": {"agree": 3, "disagree": 0, "too_close_to_tell": 3}}}, "binding_to_the_vacancy_eV": {"count": 2, "mean": {"r²SCAN": 0.34, "PBEsol": 0.24, "RPBE": 0.22}, "r²SCAN's_range": [0.13, 0.54], "r²SCAN's_standard_error": 0.2, "methods'_agreement_beyond_0.05_eV": {"on_each_member's_sign": {"agree": 2, "disagree": 0}, "on_each_pair's_order": {"agree": 1, "disagree": 0}}}, "barrier_eV": {"count": 4, "mean": {"PBEsol": 0.99, "RPBE": 1.02}, "r²SCAN's_range": [0.81, 1.24], "r²SCAN's_standard_error": 0.1, "methods'_agreement_beyond_0.05_eV": {"on_each_member's_sign": {"agree": 4, "disagree": 0}, "on_each_pair's_order": {"agree": 4, "disagree": 2}}}, "activation_over_the_host's_own_atom_eV": {"count": 2, "mean": {"r²SCAN": -0.64, "PBEsol": -0.57, "RPBE": -0.51}, "r²SCAN's_range": [-0.79, -0.48], "r²SCAN's_standard_error": 0.15, "methods'_agreement_beyond_0.05_eV": {"on_each_member's_sign": {"agree": 2, "disagree": 0}, "on_each_pair's_order": {"agree": 1, "disagree": 0}}}}}, "hops": [{"hop": 1, "cell": 1, "between_sites_of": "Mo", "no_binding": "Beside the vacancy the guest led to an arrangement that is lower for the host's own atom too, and that gain would count as binding.", "barrier_eV": {"PBEsol": 1.12, "RPBE": 1.34}, "end_over_start_eV": {"r²SCAN": -0.49, "PBEsol": -0.38, "RPBE": -0.34}, "substitution_energy_eV": {"r²SCAN": -1.17, "PBEsol": -1.04, "RPBE": -1.04}, "barrier_of_the_host's_own_atom_eV": {"r²SCAN": 0.97, "PBEsol": 1.08, "RPBE": 1.12}, "vacancy's_formation_energy_with_no_guest_eV": {"PBEsol": 2.92, "RPBE": 2.32}, "log10_of_the_hop's_rate_per_s": {"100 °C": {"r²SCAN": -2.7, "PBEsol": -2.3, "RPBE": -5.2, "spread": 2.9}, "400 °C": {"r²SCAN": 4.5, "PBEsol": 4.7, "RPBE": 3.1, "spread": 1.6}}, "in_r²SCAN": {"with_no_vacancy": {"distance_from_the_site_Å": 0.1, "neighbours": {"Mo": {"count": 11, "shortest_Å": 2.79, "mean_Å": 3.05}, "N": {"count": 4, "shortest_Å": 2.01, "mean_Å": 2.08}}, "charge_e": 1.8, "volume_Å³": 11.6, "moment_μB": 0.0}, "at_the_start": {"neighbours": {"Mo": {"count": 10, "shortest_Å": 2.8, "mean_Å": 3.04}, "N": {"count": 4, "shortest_Å": 2.02, "mean_Å": 2.08}}, "charge_e": 1.81, "volume_Å³": 12.5, "moment_μB": 0.0, "atoms_near": "N 1.47 -0.89 -1.07; N 0.26 1.99 -0.54; N 0.64 -1.24 1.58; N -1.43 -1.51 -0.45; Mo 0.36 0.53 2.72; Mo 2.58 -0.88 0.93; Mo -2.88 -0.01 0.04; Mo -1.21 1.79 -1.97; Mo 0.61 -0.27 -2.96; Mo -0.83 -2.69 1.20; Mo 1.64 2.51 0.92; Mo -1.80 -1.09 -2.39; Mo 0.15 -2.68 -1.73; Mo 2.96 0.78 -1.29; N -2.74 1.90 -0.72; N 0.25 2.49 2.34; N -2.26 -1.52 2.09"}, "at_the_top": {"neighbours": {"Mo": {"count": 9, "shortest_Å": 2.64, "mean_Å": 3.11}, "N": {"count": 6, "shortest_Å": 2.08, "mean_Å": 2.29}}, "charge_e": 1.93, "volume_Å³": 12.0, "moment_μB": 0.0}, "moving_most_across_the_top": "the guest", "at_the_end": {"neighbours": {"Mo": {"count": 10, "shortest_Å": 2.76, "mean_Å": 3.06}, "N": {"count": 5, "shortest_Å": 2.07, "mean_Å": 2.26}}, "charge_e": 1.73, "volume_Å³": 12.9, "moment_μB": 0.0}, "jump_Å": 2.82, "neighbours_left_behind": 9, "other_atoms_that_moved_over_1_Å": ["Mo 1.2"], "band": [[0.0, 0.0], [0.1, 0.16], [0.1, 0.49], [0.1, 0.53], [0.2, 0.77], [0.8, 1.17], [1.4, 0.9], [1.7, 0.87], [2.3, 0.15], [2.6, -0.42], [2.8, -0.56]], "moved_with_spin": false, "rise_in_the_cell's_pressure_from_start_to_top_GPa": -1.56, "estimated_change_at_a_relaxed_volume_eV": {"barrier": -0.05}}}, {"hop": 2, "cell": 1, "between_sites_of": "Mo", "barrier_eV": {"r²SCAN": 0.93, "PBEsol": 0.77, "RPBE": 0.91}, "end_over_start_eV": {"r²SCAN": -0.42, "PBEsol": -0.49, "RPBE": -0.43}, "substitution_energy_eV": {"r²SCAN": -1.32, "PBEsol": -1.15, "RPBE": -1.15}, "binding_to_the_vacancy_eV": {"r²SCAN": 0.54, "PBEsol": 0.37, "RPBE": 0.39}, "activation_over_the_host's_own_atom_eV": {"r²SCAN": -0.79, "PBEsol": -0.7, "RPBE": -0.65}, "barrier_of_the_host's_own_atom_eV": {"r²SCAN": 1.17, "PBEsol": 1.1, "RPBE": 1.17}, "vacancy's_formation_energy_with_no_guest_eV": {"r²SCAN": 1.93, "PBEsol": 2.22, "RPBE": 1.52}, "log10_of_the_hop's_rate_per_s": {"100 °C": {"r²SCAN": 0.4, "PBEsol": 2.5, "RPBE": 0.7, "spread": 2.1}, "400 °C": {"r²SCAN": 6.2, "PBEsol": 7.4, "RPBE": 6.4, "spread": 1.2}}, "in_r²SCAN": {"with_no_vacancy": {"distance_from_the_site_Å": 0.1, "neighbours": {"Mo": {"count": 9, "shortest_Å": 2.73, "mean_Å": 3.14}, "N": {"count": 6, "shortest_Å": 2.02, "mean_Å": 2.13}}, "charge_e": 2.27, "volume_Å³": 10.1, "moment_μB": 0.0}, "at_the_start": {"neighbours": {"Mo": {"count": 8, "shortest_Å": 2.88, "mean_Å": 3.17}, "N": {"count": 6, "shortest_Å": 1.93, "mean_Å": 2.15}}, "charge_e": 2.42, "volume_Å³": 10.6, "moment_μB": 0.0}, "at_the_top": {"neighbours": {"Mo": {"count": 7, "shortest_Å": 2.94, "mean_Å": 3.16}, "N": {"count": 6, "shortest_Å": 1.99, "mean_Å": 2.22}}, "charge_e": 2.37, "volume_Å³": 11.3, "moment_μB": 0.0, "atoms_near": "N -1.86 0.68 0.06; N 1.77 0.79 -0.52; N 0.07 1.17 1.74; N 0.98 -1.78 0.62; N -1.37 -1.85 -1.04; N -0.56 0.71 -2.39; Mo -1.42 2.41 0.88; Mo 1.16 2.65 0.60; Mo -2.67 -1.25 0.41; Mo 0.83 2.12 -1.95; N 1.66 -1.42 -2.07; Mo 2.72 -1.33 -0.37; Mo 0.12 -2.69 -2.21"}, "moving_most_across_the_top": "the guest", "at_the_end": {"neighbours": {"Mo": {"count": 8, "shortest_Å": 2.93, "mean_Å": 3.21}, "N": {"count": 5, "shortest_Å": 2.02, "mean_Å": 2.07}}, "charge_e": 2.37, "volume_Å³": 11.1, "moment_μB": 0.0}, "jump_Å": 2.26, "neighbours_left_behind": 8, "other_atoms_that_moved_over_1_Å": [], "band": [[0.0, 0.0], [0.1, 0.3], [0.6, 0.95], [1.1, 0.62], [1.5, 0.22], [1.8, -0.03], [1.9, -0.07], [1.9, -0.11], [2.0, 0.07], [2.2, -0.23], [2.3, -0.34]], "moved_with_spin": false, "rise_in_the_cell's_pressure_from_start_to_top_GPa": -0.91, "estimated_change_at_a_relaxed_volume_eV": {"barrier": -0.02}}}, {"hop": 3, "cell": 2, "between_sites_of": "Mo", "no_binding": "Beside the vacancy the guest led to an arrangement that is lower for the host's own atom too, and that gain would count as binding.", "doubts": ["Some of these results are doubtful; see the notes after them."], "barrier_eV": {"r²SCAN": 1.24, "PBEsol": 1.21, "RPBE": 1.09}, "substitution_energy_eV": {"r²SCAN": -1.14, "RPBE": -1.01}, "barrier_of_the_host's_own_atom_eV": {"r²SCAN": 1.79, "PBEsol": 1.87, "RPBE": 1.65}, "vacancy's_formation_energy_with_no_guest_eV": {"r²SCAN": 1.06, "PBEsol": 1.34, "RPBE": 0.83}, "log10_of_the_hop's_rate_per_s": {"100 °C": {"r²SCAN": -3.9, "PBEsol": -3.4, "RPBE": -1.8, "spread": 2.1}, "400 °C": {"r²SCAN": 3.8, "PBEsol": 4.1, "RPBE": 5.0, "spread": 1.2}}, "in_r²SCAN": {"with_no_vacancy": {"distance_from_the_site_Å": 0.1, "neighbours": {"Mo": {"count": 10, "shortest_Å": 2.73, "mean_Å": 3.08}, "N": {"count": 4, "shortest_Å": 2.06, "mean_Å": 2.12}}, "charge_e": 1.7, "volume_Å³": 12.9, "moment_μB": 0.0, "cell's_moment_μB": 0.2}, "at_the_start": {"neighbours": {"Mo": {"count": 11, "shortest_Å": 2.87, "mean_Å": 3.19}, "N": {"count": 5, "shortest_Å": 2.08, "mean_Å": 2.2}}, "charge_e": 1.8, "volume_Å³": 13.4, "moment_μB": 0.0, "cell's_moment_μB": 0.8, "atoms_near": "N 1.45 -0.98 1.12; N 0.89 -1.35 -1.42; N -0.54 2.07 0.31; N -0.78 0.66 -1.94; N -0.92 -2.17 0.46; Mo -2.37 -1.02 1.26; Mo 1.24 2.24 1.36; Mo -2.63 -0.13 -1.51; Mo 0.19 2.59 -1.59; Mo 2.63 -1.59 -0.46; Mo -1.80 1.89 1.92; Mo 0.07 -3.11 -0.99; Mo 0.33 -2.56 2.02; Mo -0.27 -1.13 -3.07; N -3.07 0.80 0.84; Mo 3.13 0.09 1.63; Mo 3.15 1.35 -0.99"}, "at_the_top": {"neighbours": {"Mo": {"count": 8, "shortest_Å": 2.95, "mean_Å": 3.14}, "N": {"count": 5, "shortest_Å": 1.98, "mean_Å": 2.23}}, "charge_e": 2.03, "volume_Å³": 12.9, "moment_μB": 0.0, "cell's_moment_μB": 0.1}, "moving_most_across_the_top": "the guest", "jump_Å": 2.38, "neighbours_left_behind": 9, "other_atoms_that_moved_over_1_Å": [], "band": [[0.0, 0.0], [0.0, -0.04], [0.2, 0.4], [0.7, 0.75], [0.9, 0.81], [1.3, 1.21], [1.9, 0.66], [2.2, 0.12], [2.4, 0.13], [2.4, -0.35], [2.4, -0.19]], "band's_warnings": ["neb_end_point"], "moved_with_spin": false, "rise_in_the_cell's_pressure_from_start_to_top_GPa": 0.41, "estimated_change_at_a_relaxed_volume_eV": {"barrier": 0.02}}, "notes_on_the_results": {"doubts": ["At the start, a host atom lies over 1 Å from its place in the hop of the host's own atom."]}}, {"hop": 4, "cell": 3, "between_sites_of": "Mo", "barrier_eV": {"r²SCAN": 0.81, "PBEsol": 0.87, "RPBE": 0.76}, "end_over_start_eV": {"r²SCAN": -1.05, "PBEsol": -1.29, "RPBE": -0.9}, "substitution_energy_eV": {"r²SCAN": -1.09, "PBEsol": -0.97, "RPBE": -0.99}, "binding_to_the_vacancy_eV": {"r²SCAN": 0.13, "PBEsol": 0.12, "RPBE": 0.05}, "activation_over_the_host's_own_atom_eV": {"r²SCAN": -0.48, "PBEsol": -0.44, "RPBE": -0.36}, "barrier_of_the_host's_own_atom_eV": {"r²SCAN": 1.16, "PBEsol": 1.19, "RPBE": 1.07}, "vacancy's_formation_energy_with_no_guest_eV": {"PBEsol": 1.6, "RPBE": 0.71}, "log10_of_the_hop's_rate_per_s": {"100 °C": {"r²SCAN": 2.0, "PBEsol": 1.1, "RPBE": 2.6, "spread": 1.5}, "400 °C": {"r²SCAN": 7.1, "PBEsol": 6.6, "RPBE": 7.4, "spread": 0.8}}, "in_r²SCAN": {"with_no_vacancy": {"distance_from_the_site_Å": 0.0, "neighbours": {"Mo": {"count": 8, "shortest_Å": 2.71, "mean_Å": 2.95}, "N": {"count": 5, "shortest_Å": 2.01, "mean_Å": 2.15}}, "charge_e": 1.88, "volume_Å³": 11.8, "moment_μB": 0.0}, "at_the_start": {"neighbours": {"Mo": {"count": 7, "shortest_Å": 2.71, "mean_Å": 2.97}, "N": {"count": 5, "shortest_Å": 1.98, "mean_Å": 2.16}}, "charge_e": 2.06, "volume_Å³": 11.8, "moment_μB": 0.0, "atoms_near": "N -1.55 -0.26 1.20; N 1.20 -1.04 1.19; N -0.63 -1.40 -1.39; N 1.69 1.44 0.21; N -1.75 1.71 -0.79; Mo 0.43 2.33 -1.33; Mo -1.39 0.40 -2.42; Mo 0.15 0.00 2.82; Mo -2.33 -1.79 -0.36; N 0.53 0.46 -2.96; Mo -2.32 1.60 1.16; Mo 0.71 2.65 1.61; Mo 2.64 0.21 1.81; N -1.55 -2.74 1.14"}, "at_the_top": {"neighbours": {"Mo": {"count": 8, "shortest_Å": 2.86, "mean_Å": 3.24}, "N": {"count": 4, "shortest_Å": 1.95, "mean_Å": 2.01}}, "charge_e": 2.25, "volume_Å³": 12.4, "moment_μB": 0.0, "atoms_near": "N 1.72 -0.24 0.88; N -0.43 -0.61 -1.84; N -0.92 0.89 1.60; N -1.00 -1.70 0.62; Mo 0.83 0.76 2.63; Mo -2.33 -1.26 -1.08; N -1.33 2.45 -1.07; Mo -2.36 -0.63 1.81; N 2.12 2.22 -0.09; Mo -0.80 1.25 -2.73; Mo -2.01 2.33 0.80; N 0.62 -1.26 3.20; Mo 0.90 2.96 -1.67; N -2.98 0.44 -1.86; N 0.59 -3.44 -0.70"}, "moving_most_across_the_top": "the guest", "at_the_end": {"neighbours": {"Mo": {"count": 7, "shortest_Å": 2.97, "mean_Å": 3.24}, "N": {"count": 6, "shortest_Å": 2.0, "mean_Å": 2.18}}, "charge_e": 2.54, "volume_Å³": 10.8, "moment_μB": 0.0, "cell's_moment_μB": 0.3}, "jump_Å": 2.59, "neighbours_left_behind": 9, "other_atoms_that_moved_over_1_Å": ["Mo 1.3"], "band": [[0.0, 0.0], [0.3, 0.18], [1.0, 0.77], [1.6, 0.28], [2.2, -0.37], [2.3, -1.0], [2.5, -0.89], [2.6, -0.88], [2.5, -0.89], [2.5, -0.81], [2.6, -0.91]], "band's_warnings": ["neb_end_point"], "moved_with_spin": false, "rise_in_the_cell's_pressure_from_start_to_top_GPa": 0.61, "estimated_change_at_a_relaxed_volume_eV": {"barrier": 0.0}}}], "run_times": ["r²SCAN relaxations and elastic bands in our DFT code, for a hop into a vacancy, 4 runs (111 atoms): 52 to 77 s each on one H100.", "searches for lower electronic states, and single points in r²SCAN, PBEsol and RPBE, in our DFT code, 6 runs (111 to 112 atoms): 28 to 104 s each on one H200.", "a search for paths on the learned potential PET-MAD-S 1.6, 4 runs (111 atoms): 543 to 667 s each on 4 vCPUs (AMD EPYC).", "r²SCAN relaxations and elastic bands in our DFT code, for a hop into a vacancy, 4 runs (111 atoms): 889 to 1,345 s each on 16 vCPUs (AMD EPYC, AMD EPYC 9755, Intel Xeon).", "searches for lower electronic states, and single points in r²SCAN, PBEsol and RPBE, in our DFT code, 8 runs (111 to 112 atoms): 728 to 6,091 s each on 16 vCPUs (AMD EPYC, Intel Xeon).", "r²SCAN relaxations in our DFT code, of a guest on the host's site, 4 runs (112 atoms): 99 to 119 s each on 8 vCPUs (AMD EPYC).", "r²SCAN relaxation of an element's crystal in our DFT code, 2 runs (1 atoms): 9 to 11 s each on 8 vCPUs (AMD EPYC).", "PBEsol relaxation of an element's crystal in our DFT code, 2 runs (1 atoms): 7 to 8 s each on 8 vCPUs (AMD EPYC).", "RPBE relaxation of an element's crystal in our DFT code, 2 runs (1 atoms): 6 to 9 s each on 8 vCPUs (AMD EPYC).", "searches for lower electronic states, and single points in r²SCAN, PBEsol and RPBE, in our DFT code (112 atoms): 51 s on one H100."]}